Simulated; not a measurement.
{"film": "amorphous In–Ga oxide (In:Ga = 1:5)", "defect": "one added H", "method": "Plane-wave PAW DFT in VASP 6.6.1, with the potentials In_d, Ga_d_GW, Zn, O and H, at 450 eV, in a periodic amorphous cell of about 72 metal atoms, made self-consistent at the one k-point (¼, ¼, ¼). Each run begins with a rough one in PBEsol, which in a charged cell gives a BRMIX warning, as it starts from neutral atoms. Every run is a single point at a structure that r²SCAN relaxed in our DFT code, in a cell that a learned potential had quenched. A defect's structure is a minimum from a search about one site. It needn't be the lowest there, nor its charge the stable one. The cell has one defect for about 100 O, and a uniform background cancels any charge. Its O are matched to the perfect film's by the least movement, which also names any vacant site, and a distance from the defect is from the nearest of that site and its H. r²SCAN and LAK are meta-GGAs, and HSE06 is a screened hybrid. A shift is a core electron's binding energy, as XPS sees it, less its element's mean in the perfect cell. An initial-state shift has no hole, and is that of the depth of r²SCAN's 1s level, for the metals too. A shift with the hole comes from the cost in total energy of taking an electron from one atom's O 1s, In 3d, Ga 2p or Zn 2p shell and out of the cell, while the valence electrons relax, without spin, and the atoms and the other core electrons are held. That cost less the 1s level's depth is set against its mean over eight O, or two atoms of that metal, drawn at random from the perfect cell, and the difference is added to the initial-state shift. A defect's cell is aligned with the perfect one on the levels of the half of the atoms that lie furthest from the defect. The atoms described are any hydroxyl's O, the nearest metal to any H on metal and, where electrons are trapped, the nearby metal or pair of metals whose spheres gain most s electrons in r²SCAN. Beside an H, those must also match the metals that hold the electrons in our DFT code. If that leaves no O or no metal, the most changed one is added, which is that within 4 Å whose 1s level the defect moves most, up or down. In, Ga and Zn count as bonded to O within 2.65, 2.35 and 2.5 Å, and to H within 2.45, 2.2 and 2.25, and H to O within 1.3.", "film's_making": "The film is modelled by 8 cubic, periodic and stoichiometric cells of 180 atoms, with no surface and no hydrogen of their own. A learned potential cooled each from a melt, at 10 K/ps from 1,900 to 700 K, at no pressure. r²SCAN relaxed the cells to zero pressure, though a cube keeps a shear stress of about 1 GPa, and aged them: it put a vacancy (neutral, and +2) or a proton at each O, or a hydride beside each metal atom, relaxed, undid that and relaxed again, and kept any form that was over 0.04 eV lower with no O–O or metal–metal bond. A wider search can still find lower ones. A sputtered or ALD film isn't made so, and its structure may differ.", "known_errors": "An initial-state shift can have the wrong sign beside a defect: in our first 450 or so defects, r²SCAN's hole added 0.4 to 1.0 eV at a hydroxyl, and took 0.3 to 1.0 eV from a metal with trapped electrons, 0.2 ± 0.1 from a hydride's metal and 0.1 ± 0.2 from an O beside a vacancy. Beside a charged defect that was alone, with no free carriers, the shifts would be roughly 0.2 eV higher for each positive charge and lower for each negative one, which can be 100% of them, and that isn't added. The few drawn atoms leave the zero of the shifts with a hole unsure by about 0.04 eV, or 8% of a shift of 0.5 eV. In five defects' cells, a cutoff of 600 eV or four k-points moved r²SCAN's shifts by at most 0.01 eV, or 2% of their mean size. Between gases, such shifts were within about 5% of those of PySCF with all electrons, though each metal had only two or three gases. No larger cell was tried, and no second code has repeated a film.", "lab_check": "Against hydroxyls' measured O 1s shifts in eight crystalline hydroxides and oxyhydroxides, r²SCAN's were 14% (0.16 eV) off on average, mostly too small, which passes our bar of 25%. LAK's and HSE06's were 12% off. In amorphous InGaZnO₄, ZnGa₂O₄ and ZnAl₂O₄, seven separations of O 1s from a metal's line, less the same in that metal's own oxide, were 92% (0.23 eV) off in r²SCAN, which misses that bar, though the sources themselves scatter by 0.1 to 0.3 eV. The shifts of metal–metal bonds in GaSe and InSe had the right sign and were 33% too small, but are too few for a test. No shift at a vacancy or a hydride was checked.", "series": "XPS shifts: added H atoms in amorphous In–Ga oxide (In:Ga = 1:5)", "cell": {"name": "cell 1, site 151", "atoms_with_no_defect": "In12 Ga60 O108", "side_Å": 12.97, "film's_density_g/cm³": 5.5}, "charge": "+1", "hydrogen_is": "a hydroxyl", "atoms_within_4_Å_of_the_defect_or_described_below,_by_their_numbers_in_this_cell,_xyz_in_Å": "H 180: 0.00 0.00 0.00; O 166: -0.02 -0.92 0.38; O 93: 0.20 1.56 -0.60; Ga 55: -1.61 -0.83 1.52; Ga 16: -0.21 2.20 1.12; In 11: 0.78 -1.95 -1.32; O 133: -0.58 0.83 2.33; O 171: -2.54 0.19 0.12; O 90: 2.46 0.60 0.88; Ga 30: 2.03 -1.12 1.52; Ga 51: -2.38 -0.26 -1.70; O 158: -1.15 -1.51 -2.28; In 0: 2.52 1.10 -1.14; O 142: 1.70 -0.34 -2.44; O 99: 2.41 -2.16 0.06; O 122: 0.84 -1.45 2.87; Ga 26: -0.05 2.74 -2.02; O 136: -1.90 2.89 1.36; O 151: -2.48 -2.49 1.33; O 82: 1.26 3.19 1.62; O 101: -2.49 1.26 -2.78; Ga 29: 0.34 0.09 3.97", "atoms": [{"line": "O 1s of atom 166", "is": "a hydroxyl's O", "neighbours_(and_how_many_O_each_metal_has)": "Ga at 1.96 Å (5 O), In at 2.15 Å (6 O); H at 0.995 Å", "from_the_defect_Å": 1.0, "in_the_perfect_film": "Ga at 1.84 Å (5 O), Ga at 1.98 Å (5 O), In at 2.07 Å (6 O)", "moved_from_there_Å": 0.34, "initial-state_shift_in_r²SCAN_eV": 1.01, "of_which_the_change_from_the_perfect_film_eV": 1.59, "shift_with_the_hole_eV": {"r²SCAN": 1.38, "LAK": 1.49, "HSE06": 1.4}}, {"line": "Ga 2p of atom 30", "is": "the most changed metal within 4 Å", "neighbours": "O at 1.83, 1.84, 1.88 and 1.91 Å; nearest metal Ga at 2.83 Å", "from_the_defect_Å": 2.77, "in_the_perfect_film": "O at 1.85, 1.85, 1.91, 1.98 and 2.03 Å; nearest metal Ga at 2.91 Å", "moved_from_there_Å": 0.21, "initial-state_shift_in_r²SCAN_eV": 0.07, "of_which_the_change_from_the_perfect_film_eV": 0.47, "shift_with_the_hole_eV": {"r²SCAN": 0.09, "LAK": 0.1, "HSE06": 0.1}}], "other_atoms_within_4_Å": {"columns": "the atom (and its neighbours), its distance from the defect in Å, its initial-state shift in r²SCAN, and the change in that from the perfect film, in eV", "rows": ["O 93 (InGa2) 1.69 0.48 0.36", "Ga 55 (5 O) 2.36 0.52 0.42", "Ga 16 (4 O) 2.48 0.17 0.19", "In 11 (6 O) 2.48 -0.25 0.33", "O 133 (Ga4) 2.54 0.34 0.23", "O 171 (Ga3) 2.55 0.58 0.08", "O 90 (InGa2) 2.69 0.16 0.24", "Ga 51 (4 O) 2.94 0.65 0.07", "O 158 (InGa2) 2.97 0.41 0.05", "In 0 (6 O) 2.98 0.11 0.18", "O 142 (In2Ga) 2.99 0.06 0.15", "O 99 (InGa2) 3.24 0.14 0.49", "O 122 (Ga3) 3.32 0.28 0.38", "Ga 26 (4 O) 3.40 0.40 0.18", "O 136 (Ga3) 3.72 -0.03 0.16", "O 151 (Ga3) 3.76 0.02 0.24", "O 82 (Ga3) 3.79 0.38 0.17", "O 101 (Ga3) 3.94 0.78 0.03", "Ga 29 (5 O) 3.99 0.06 0.14"]}, "initial-state_shifts_in_r²SCAN_of_the_cell's_107_O_other_than_a_hydroxyl's": {"mean_change_from_the_perfect_film_of_the_12_within_4_Å_eV": 0.22, "greatest_eV": {"here": 0.78, "at_the_same_sites_in_the_perfect_film": 0.76}, "number_over_+0.8_eV": {"here": 0, "at_the_same_sites_in_the_perfect_film": 0}}, "rough_addition_to_the_shifts_beside_the_defect_if_it_were_alone,_with_no_background_or_free_carriers,_as_a_point_charge_in_the_film's_calculated_static_permittivity_eV": 0.22, "mean_seconds_for_one_hole_on_16_vCPUs,_with_the_last_two_starting_from_r²SCAN's_orbitals": {"the start in PBEsol": 292, "r²SCAN": 459, "LAK": 504, "HSE06": 2844}, "run_times": ["r²SCAN ground state, with core levels and field gradients, in VASP, 2 runs (180 to 181 atoms): 590 to 620 s each on 16 vCPUs (Intel Xeon).", "single points with a core hole in r²SCAN, then LAK, then HSE06, in VASP, 2 runs (181 atoms): 4,006 to 4,197 s each on 16 vCPUs (AMD EPYC, Intel Xeon).", "LAK ground state, with core levels and field gradients, in VASP (181 atoms): 817 s on 16 vCPUs (AMD EPYC).", "HSE06 ground state, with core levels and field gradients, in VASP (181 atoms): 2,981 s on 16 vCPUs (Intel Xeon)."]}